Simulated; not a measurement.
{"formula": "FePS", "space_group": "P2_1/c", "property": "phonon spectrum", "method": {"name": "harmonic phonons by finite displacements in r²SCAN", "program": "The DFT code for the forces and phonopy 4.13 for the interpolation, with our own scripts for the force constants and sums", "known_error": "In our tests of r²SCAN on insulators without moments, the highest optical frequency at Γ, without any longitudinal shift, was typically 1.3% from the measured one (91 crystals) and the entropy at 298 K 1.2% (62), with nine in ten within about 6 and 4%, but one soft polar mode was 30% too low."}, "notes": ["The force constants are from frozen waves at 8 distinct wavevectors, on a superlattice that is at least 10 Å across.", "The LO–TO splitting is from Born charges and ε∞ found by perturbation theory with r²SCAN.", "The optical frequencies at Γ are without the shift of the longitudinal modes.", "The sums over the modes are given whether or not the crystal survives to each temperature, and leave out anharmonicity and thermal expansion.", "An instability between the calculated wavevectors could be missed, as could a weak one to a uniform strain.", "The Debye temperature is that of a Debye spectrum with the same mean frequency, and can lie far from the usual one, which rests on the sound waves.", "The dispersion's lines are in the reciprocal axes of the conventional cell, and run from Γ up to the wave that doubles the primitive cell. A point with * is interpolated, which is least sure for the lowest branches, and can make a real mode imaginary. At ζ = 0 the longitudinal modes have their shift for that direction.", "Wavevectors q are in the reciprocal axes of the conventional cell."], "caution": "The crystal's structure or ground state is in some doubt; see the notes after the results.", "values": {"has_imaginary_modes": false, "highest_frequency_cm-1": 507, "optical_frequencies_at_gamma_cm-1": [203, 206, 241, 241, 244, 255, 310, 312, 313, 320, 329, 339, 340, 343, 346, 348, 350, 364, 367, 376, 378, 385, 389, 396, 404, 406, 413, 414, 435, 457, 469, 472, 482], "highest_longitudinal_frequency_at_gamma_cm-1": 507, "frequencies_at_zone_boundary_cm-1": {"q = (1/2, 0, 0)": [129, 143, 159, 169, 244, 262, 268, 274, 278, 284, 284, 293, 303, 308, 310, 315, 334, 345, 347, 348, 365, 366, 373, 377, 382, 394, 408, 415, 418, 431, 438, 450, 460, 475, 480, 481], "q = (0, 0, 1/2)": [142, 142, 158, 158, 248, 248, 270, 270, 280, 280, 293, 293, 303, 303, 314, 314, 350, 350, 352, 352, 364, 364, 372, 372, 386, 386, 414, 414, 427, 427, 444, 444, 456, 456, 486, 486], "q = (0, 1/2, 0)": [145, 145, 163, 163, 241, 241, 250, 250, 263, 263, 293, 293, 307, 307, 325, 325, 340, 340, 352, 352, 364, 364, 381, 381, 386, 386, 418, 418, 426, 426, 437, 437, 465, 465, 483, 483], "q = (1/2, 0, 1/2)": [186, 186, 197, 197, 236, 236, 261, 261, 277, 277, 294, 294, 303, 303, 319, 319, 331, 331, 349, 349, 362, 362, 366, 366, 391, 391, 394, 394, 424, 424, 445, 445, 465, 465, 493, 493], "q = (1/2, 1/2, 1/2)": [195, 195, 214, 214, 252, 252, 260, 260, 275, 275, 296, 296, 300, 300, 317, 317, 325, 325, 354, 354, 362, 362, 380, 380, 390, 390, 396, 396, 417, 417, 439, 439, 459, 459, 488, 488], "q = (0, 1/2, 1/2)": [203, 203, 207, 207, 231, 231, 242, 242, 277, 277, 279, 279, 304, 304, 322, 322, 341, 341, 343, 343, 368, 368, 372, 372, 393, 393, 416, 416, 432, 432, 443, 443, 466, 466, 474, 474], "q = (1/2, 1/2, 0)": [205, 205, 215, 215, 229, 229, 238, 238, 278, 278, 285, 285, 298, 298, 317, 317, 328, 328, 353, 353, 365, 365, 376, 376, 397, 397, 412, 412, 428, 428, 438, 438, 464, 464, 481, 481]}, "dispersion_cm-1": {"(ζ, 0, 0)": {"ζ = 0": [0, 0, 0, 203, 206, 241, 241, 244, 255, 310, 312, 313, 320, 329, 339, 340, 343, 347, 348, 350, 364, 367, 376, 385, 389, 396, 397, 406, 412, 414, 435, 449, 457, 472, 482, 489], "ζ = 1/4*": [76, 82, 138, 196, 207, 238, 251, 258, 266, 301, 306, 314, 315, 318, 331, 331, 336, 337, 348, 353, 359, 370, 374, 380, 381, 403, 403, 410, 415, 425, 432, 455, 457, 473, 482, 485], "ζ = 1/2": [129, 143, 159, 169, 244, 262, 268, 274, 278, 284, 284, 293, 303, 308, 310, 315, 334, 345, 347, 348, 365, 366, 373, 377, 382, 394, 408, 415, 418, 431, 438, 450, 460, 475, 480, 481]}, "(0, ζ, 0)": {"ζ = 0": [0, 0, 0, 203, 206, 241, 241, 244, 255, 310, 312, 313, 321, 329, 340, 341, 343, 346, 348, 350, 367, 376, 378, 385, 389, 391, 396, 404, 412, 413, 421, 435, 457, 469, 482, 498], "ζ = 1/4*": [73, 88, 134, 207, 219, 223, 230, 253, 255, 299, 303, 310, 318, 322, 327, 333, 338, 342, 349, 356, 362, 374, 379, 382, 384, 387, 410, 412, 419, 422, 428, 445, 450, 470, 481, 493], "ζ = 1/2": [145, 145, 163, 163, 241, 241, 250, 250, 263, 263, 293, 293, 307, 307, 325, 325, 340, 340, 352, 352, 364, 364, 381, 381, 386, 386, 418, 418, 426, 426, 437, 437, 465, 465, 483, 483]}, "(0, 0, ζ)": {"ζ = 0": [0, 0, 0, 203, 206, 241, 241, 244, 255, 310, 312, 313, 320, 329, 339, 340, 343, 347, 348, 357, 364, 367, 376, 385, 389, 396, 403, 406, 411, 414, 435, 435, 457, 472, 482, 493], "ζ = 1/4*": [77, 84, 139, 189, 207, 246, 249, 254, 266, 301, 308, 310, 317, 320, 326, 333, 336, 337, 356, 362, 364, 368, 369, 376, 379, 401, 405, 415, 418, 423, 435, 442, 452, 468, 483, 491], "ζ = 1/2": [142, 142, 158, 158, 248, 248, 270, 270, 280, 280, 293, 293, 303, 303, 314, 314, 350, 350, 352, 352, 364, 364, 372, 372, 386, 386, 414, 414, 427, 427, 444, 444, 456, 456, 486, 486]}}, "density_of_states": {"bin_width_cm-1": 40, "percent_of_modes": [0, 0, 1, 2, 4, 8, 11, 15, 14, 17, 13, 10, 5]}, "mean_frequency_cm-1": 337, "mean_frequency_by_element_cm-1": {"Fe": 310, "P": 336, "S": 366}, "debye_temperature_of_the_mean_frequency_K": 647, "widest_gap_cm-1": 0, "zero_point_energy_meV_per_atom": 62.7, "vibrational_free_energy_meV_per_atom": {"50 K": 63, "100 K": 62, "200 K": 56, "298 K": 43, "600 K": -35, "1000 K": -196}, "vibrational_entropy_J_per_K_mol_atoms": {"50 K": 0.2, "100 K": 2.1, "200 K": 9.5, "298 K": 16.6, "600 K": 32.1, "1000 K": 44.4}, "isochoric_heat_capacity_J_per_K_mol_atoms": {"50 K": 0.8, "100 K": 5.8, "200 K": 15.6, "298 K": 19.9, "600 K": 23.5, "1000 K": 24.4}, "isochoric_specific_heat_at_298_K_J_per_g_K": 0.503, "mean_on_site_force_constant_N_per_m": {"Fe": 341, "P": 218, "S": 270}, "rms_displacement_along_one_axis_at_298_K_Å": {"Fe": 0.048, "P": 0.057, "S": 0.054}, "rms_displacement_along_one_axis_at_0_K_Å": {"Fe": 0.033, "P": 0.042, "S": 0.04}, "rms_displacement_by_axis_at_298_K_Å": {"Fe": {"a": 0.048, "b": 0.048, "c": 0.047}, "P": {"a": 0.057, "b": 0.056, "c": 0.058}, "S": {"a": 0.054, "b": 0.053, "c": 0.053}}}, "structure": {"cell": {"a": 5.5, "b": 5.489, "c": 5.544, "beta": 111.11}, "sites": [["Fe", "4e", 0.2235, 0.0008, 0.2075], ["P", "4e", 0.3524, 0.6264, 0.1266], ["S", "4e", 0.1596, 0.1255, 0.8162]], "relaxed_in": "r²SCAN", "starting_structure": "a calculated one from the Materials Project"}, "ground_state": {"method": "r²SCAN", "program": "dft", "energy_above_hull_meV_per_atom": 37, "magnetic_order": "none"}, "notes_on_the_results": {"notes": ["The zone's boundary is listed only where a wave doubles the cell. The softest mode there has 46% of its kinetic energy on Fe, 33% on S and 21% on P, and moves the atoms mostly along c. S moves furthest.", "The spectrum has no gap wider than 6 cm⁻¹.", "The remaining notes are on the crystal's structure and ground state.", "The crystal lies 37 meV per atom above another structure of this formula, one from our own calculations in space group P2_1/c too but with its atoms arranged differently.", "At its size, the gap in r²SCAN is typically 20 to 40% too narrow, by our tests, and can be under half the real one."]}, "run_times": {"this_property": ["r²SCAN single point, 82 runs: from 13 s (12 atoms, 384 k-points) to 71 s (24 atoms, 192 k-points) on 16 vCPUs (AMD EPYC), summing to 51 min.", "r²SCAN DFPT permittivity and Born charges with their ground state (12 atoms, 150 k-points, further k-points of its own for the field's response): 20 s on 16 vCPUs (AMD EPYC).", "phonopy, phonon spectrum and thermal properties from given force constants (12 atoms): 3 s on 4 vCPUs (AMD EPYC).", "phonopy, phonon density of states from given force constants (12 atoms): 3 s on 4 vCPUs (AMD EPYC).", "phonopy, phonon dispersion from given force constants (12 atoms): 1 s on 4 vCPUs (AMD EPYC).", "Together these used 14 vCPU-hours."]}}